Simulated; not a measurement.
{"property": "formation energy and charge levels of a defect in a 2D semiconductor or insulator", "host": "monolayer SnS₂ (1T)", "formula": "SnS2", "defect": "an adatom of Ru", "symbol": "Ru_ad", "series": ["Adatoms on monolayer SnS₂, with what is put in changing", "Monolayers with Ru as an adatom, with the host changing"], "method": "Plane-wave PAW DFT in our DFT code, on a free-standing monolayer that repeats only in its plane, with no symmetry and no vibrations. r²SCAN+rVV10 made 100 rough relaxations in a cell of 36 sites at one k-point, from different sites, remade bonds, random moves and net spins, and from the lowest neutral shapes among 120 relaxations in a learned potential. The search had no starts from the learned potential PET-MAD. In 3,051 other cases its starts gave a neutral form over 0.1 eV (4% of a typical gap) below the other first starts' in 1.0%, and such a form of another defect in 2.4%. That test covered only neutral states. r²SCAN+rVV10 relaxed the lowest few at each charge in the main cell of 108 sites at Γ, and HSE06, which has no dispersion here, relaxed the lowest few of those, and each charge's shape at the next. r²SCAN+rVV10 also tried HSE06's lowest. rev-vdW-DF2 relaxed only r²SCAN+rVV10's lowest, or failing that HSE06's. Each of these three functionals has its own lattice, which is held. Forces were brought under 0.025 eV/Å. The charges from −2 to +2 were tried. The screened hybrid is a single point on HSE06's structure. It is r²SCAN with a share of exact exchange that follows the sheet's calculated screening, from 13% at short range to 100% at long range. Spin–orbit coupling is only in the values that name it, which are single points with any moment along the normal. Each listed charge's lowest state in the main cell was tested by our DFT code's search for lower electronic states. A charged cell is corrected to a lone defect by our own form of the dielectric-slab correction (after Komsa and others, Phys. Rev. X 4, 031044), with r²SCAN+rVV10's static polarisabilities and the far atoms' potentials.", "lab_check_and_known_error": "This kind missed its lab check for levels, sites and ionisation energies, and passed it for the type of doping. The levels were measured by tunnelling in Mo and W dichalcogenides on substrates, while these sheets are free, and are themselves uncertain by 0.1 to 0.35 eV. With spin–orbit shifts added, HSE06's one-electron levels missed 21 measured depths by 0.30 eV on average (14% of the gap, against a mark of 10%), mostly by being shallower, and ordered 87% of clearly different pairs rightly. Its charge transition levels missed 12 by 0.29 eV (15%), the screened hybrid's by 0.27 (14%), and both ordered only 55% rightly. HSE06 had the measured type of doping in 24 of 26 cases, and the site, shape or spin in 10 of 14, some of them measured on thicker crystals, and two hosts' ionisation energies missed by 3% on average. Before doubtful measurements were set aside those were 25 of 29, 10 of 15 and, for three hosts, 6%. No formation energy was checked against a measurement. In r²SCAN+rVV10, and mostly in Mo and W dichalcogenides, a cell about twice as large moved formation energies and levels by 0.02 eV on average (under 1% of the mean energy or gap), though a shallow carrier's can move by 0.2. In that functional VASP repeated 49 formation energies to 0.02 eV on average (0.7% of their mean size), and 99 levels to under 0.01 eV (0.3% of the gap). In 59 cases from across this kind, a search with three times the starts found an HSE06 state that was over 0.1 eV lower (4% of a typical gap) at 10 of 195 charges, by up to 0.85 eV, though at none in a Mo or W dichalcogenide.", "definitions": "A defect counts as named while its guests stay near their sites and no other atom leaves its own by most of a bond. Other defects of the same atoms, such as swaps, weren't searched in full. Charge transition levels are thermodynamic, between the lowest shapes and spins found at each charge, and include the weakly screened energy of charging a sheet in vacuum. Of the band gaps, only the screened hybrid's and G₀W₀'s have that energy too, so a level just beyond another method's edge (a negative depth) can be inside a free sheet's gap. The screened hybrid's depths can be a few tenths of an eV too large, as its gap is mostly wider than G₀W₀'s and lacks spin–orbit coupling. A substrate or a dielectric would narrow the gap, and make donors and acceptors shallower. A carrier spreads over the cell if its mean weight on the outer half of the atoms is over 60% of that on all. A charge that is only such a carrier isn't counted, and a method that doesn't hold a charge has no value for its levels. A defect that is positive at mid-gap acts as a donor, and one that is negative as an acceptor, while a neutral one may still be a deep trap. There two charges are given where a level lies within 0.1 eV, and a neutral defect's spread carrier counts as given up. The screening length is 2π times the in-plane polarisability. One-electron levels are Kohn–Sham eigenvalues above that method's valence band, aligned by the far atoms with no charge correction. They're among the ten bands on either side of the last filled one, less those that spread over the cell. Without spin or spin–orbit coupling each holds two electrons. HSE06's solid reservoirs have r²SCAN+rVV10's cells, which are scaled to its own minimum unless they hold layers, chains or molecules. In a limit that is rich in one of the host's elements, the monolayer sets the other's, and no further compound is considered. A method in which the monolayer is unstable against its elements has no such limits. Heights count from the bent sheet, and nearest atoms are in Å from the defect's middle, with z along the normal. Moments are Hirshfeld's. A small v is a vacancy.", "notes": ["HSE06 suits metals poorly, so its formation energies that rest on metallic Ru are less sure, though the levels don't rest on that. In HSE06, r²SCAN+rVV10 and rev-vdW-DF2 that metal has a cohesion of about 5.3, 6.7 and 7.2 eV an atom.", "Ru_ad(0) is counted, in r²SCAN+rVV10 and the runs that start from it, with a net spin of 0 μB.", "In HSE06 the level to the charge -2 lies well inside the conduction band, and isn't listed.", "The charge +3 wasn't tried, and may be stable too."], "host_values": {"lattice_constants_Å": {"HSE06": [3.66], "r²SCAN+rVV10": [3.655], "rev-vdW-DF2": [3.683]}, "bonds_in_HSE06_Å": {"Sn–S": [2.56]}, "band_gap_eV": {"HSE06": 2.52, "screened hybrid": 3.58, "r²SCAN+rVV10": 1.95, "rev-vdW-DF2": 1.48, "r²SCAN+rVV10 with spin–orbit coupling": 1.96, "G₀W₀ from r²SCAN, on HSE06's structure": 3.38}, "valence_band_from_the_vacuum_eV": {"HSE06": -7.44, "screened hybrid": -8.03, "r²SCAN+rVV10": -7.11, "rev-vdW-DF2": -6.95, "r²SCAN+rVV10 with spin–orbit coupling": -7.11}, "static_screening_length_in_r²SCAN+rVV10_Å": 46.2, "carriers_trapped_by_the_perfect_sheet": {"about": "In the same cells and methods, the sheet with no defect was searched for a pair of holes or of electrons that traps itself, from joined atoms and broken bonds, and in HSE06 for a single carrier, from a few distortions. A positive depth means that they are lower trapped than in the band, and a negative one that the state is metastable. No barrier to trapping was calculated, and none of this was checked against a measurement.", "states": [{"carriers": "two holes", "structure_in_HSE06": "Of the host's atoms, these have drawn together: S–S from 3.66 to 2.11 Å. Of the host's atoms, these have drawn apart: S–Sn from 2.56 to 3.73 Å and S–Sn from 2.56 to 3.74 Å. The sheet bends by 0.2 Å across the cell.", "transition": "(+2/0)", "above_the_valence_band_eV": {"HSE06": 0.08, "screened hybrid": 0.51, "r²SCAN+rVV10": -0.37}}]}, "formation_energy_eV_per_formula_unit": {"HSE06": -1.36, "r²SCAN+rVV10": -1.38, "rev-vdW-DF2": -1.11}}, "formation_energy_when_neutral_eV": {"caution": "Some of these results are doubtful; see the notes after them.", "from hcp Ru": {"HSE06": 1.31, "r²SCAN+rVV10": 1.82, "rev-vdW-DF2": 1.44}, "notes_on_the_results": {"caution": ["At the charge 0 the adatom has sunk in and pushed the atom under it towards the other face, nearly as a split interstitial, so this isn't a plain adatom's value. At the charge 0, r²SCAN+rVV10 has another shape or spin than HSE06, and rev-vdW-DF2 starts from that."]}}, "energy_released_as_the_free_neutral_atom_joins_the_sheet_eV": {"HSE06": 3.97, "r²SCAN+rVV10": 4.85, "rev-vdW-DF2": 5.72}, "charge_with_the_Fermi_level_at_mid_gap": {"HSE06": "+1", "screened hybrid": "+1", "r²SCAN+rVV10": "+1 or 0", "rev-vdW-DF2": "+1 or 0"}, "charges_stable_within_the_gap": {"HSE06": [2, 1, 0], "screened hybrid": [2, 1, 0, -1]}, "charge_transition_levels": [{"transition": "(+2/+1)", "caution": "Some of these results are doubtful; see the notes after them.", "from_the_vacuum_eV": {"HSE06": -7.08, "screened hybrid": -7.18, "r²SCAN+rVV10": -6.98, "rev-vdW-DF2": -6.91, "r²SCAN+rVV10 with spin–orbit coupling": -6.97}, "above_the_valence_band_eV": {"HSE06": 0.36, "screened hybrid": 0.85, "r²SCAN+rVV10": 0.14, "rev-vdW-DF2": 0.03, "r²SCAN+rVV10 with spin–orbit coupling": 0.14}, "below_the_conduction_band_eV": {"HSE06": 2.16, "screened hybrid": 2.74, "r²SCAN+rVV10": 1.82, "rev-vdW-DF2": 1.45, "r²SCAN+rVV10 with spin–orbit coupling": 1.82}, "notes_on_the_results": {"caution": ["At the charges +2 and +1 the adatom has sunk in and pushed the atom under it towards the other face, nearly as a split interstitial, so this isn't a plain adatom's value."]}}, {"transition": "(+1/0)", "caution": "Some of these results are doubtful; see the notes after them.", "from_the_vacuum_eV": {"HSE06": -6.05, "screened hybrid": -6.13, "r²SCAN+rVV10": -6.08, "rev-vdW-DF2": -6.27, "r²SCAN+rVV10 with spin–orbit coupling": -6.08}, "above_the_valence_band_eV": {"HSE06": 1.39, "screened hybrid": 1.89, "r²SCAN+rVV10": 1.03, "rev-vdW-DF2": 0.67, "r²SCAN+rVV10 with spin–orbit coupling": 1.03}, "below_the_conduction_band_eV": {"HSE06": 1.13, "screened hybrid": 1.69, "r²SCAN+rVV10": 0.92, "rev-vdW-DF2": 0.81, "r²SCAN+rVV10 with spin–orbit coupling": 0.93}, "notes_on_the_results": {"caution": ["At the charges +1 and 0 the adatom has sunk in and pushed the atom under it towards the other face, nearly as a split interstitial, so this isn't a plain adatom's value. At the charge 0, r²SCAN+rVV10 has another shape or spin than HSE06, and rev-vdW-DF2 starts from that."]}}, {"transition": "(0/-1)", "caution": "Some of these results are doubtful; see the notes after them.", "from_the_vacuum_eV": {"HSE06": -4.76, "screened hybrid": -4.78, "r²SCAN+rVV10": -5.03, "rev-vdW-DF2": -5.27, "r²SCAN+rVV10 with spin–orbit coupling": -5.02}, "above_the_valence_band_eV": {"HSE06": 2.68, "screened hybrid": 3.25, "r²SCAN+rVV10": 2.09, "rev-vdW-DF2": 1.67, "r²SCAN+rVV10 with spin–orbit coupling": 2.09}, "below_the_conduction_band_eV": {"HSE06": -0.16, "screened hybrid": 0.34, "r²SCAN+rVV10": -0.13, "rev-vdW-DF2": -0.19, "r²SCAN+rVV10 with spin–orbit coupling": -0.13}, "notes_on_the_results": {"caution": ["At the charges 0 and -1 the adatom has sunk in and pushed the atom under it towards the other face, nearly as a split interstitial, so this isn't a plain adatom's value. At the charge 0, r²SCAN+rVV10 has another shape or spin than HSE06, and rev-vdW-DF2 starts from that."]}}], "agreement_of_the_methods": "HSE06, r²SCAN+rVV10 and rev-vdW-DF2 agree on the sign of the formation energy from the elements, and span 0.51 eV, or 28% of the largest. HSE06, screened hybrid, r²SCAN+rVV10 and rev-vdW-DF2 agree on its charge at mid-gap, though a level lies close to there. From the vacuum, the 4 functionals' (+2/+1) levels span 0.27 eV, or 11% of HSE06's gap. From the vacuum, the 4 functionals' (+1/0) levels span 0.22 eV, or 9% of HSE06's gap. From the vacuum, the 4 functionals' (0/-1) levels span 0.51 eV, or 20% of HSE06's gap.", "states": [{"charge": 2, "method": "HSE06", "net_spin_μB": 0, "structure": "One Ru lies 0.41 Å beyond the sheet's outer plane of atoms, in line with a site of Sn along the normal, with 3 S at 2.21 Å and 1 Sn at 2.49 Å. Of the host's atoms, these have drawn apart: S–Sn from 2.56 to 3.22 Å (×3).", "Bader_charges_e": ["Ru +0.47"], "one_electron_levels_in_the_gap_eV": {"HSE06": ["0.23 (×2): filled, 58% on S, 36% on Ru, 6% on Sn", "1.87 (×2): empty, 54% on S, 28% on Ru, 18% on Sn"], "r²SCAN+rVV10 with spin–orbit coupling": ["0.37 (×2): filled", "0.43 (×2): filled", "1.28 (×2): empty", "1.32 (×2): empty"]}, "charge_correction_eV": 2.45, "nearest_atoms": ["Ru 0.00 0.00 1.76", "S 1.91 -1.10 1.61", "S 0.00 2.21 1.61", "S -1.91 -1.10 1.61", "Sn 0.00 0.00 -0.73"], "next_states_found": [{"higher_by_eV": {"HSE06": 0.26}, "net_spin_μB": 2, "structure": "One Ru lies 0.34 Å beyond the sheet's outer plane of atoms, in line with a site of Sn along the normal, with 3 S at 2.21 (×2) and 2.25 Å and 1 Sn at 2.53 Å. Of the host's atoms, these have drawn apart: S–Sn from 2.56 to 3.20 Å and S–Sn from 2.56 to 3.31 Å (×2)."}]}, {"charge": 1, "method": "HSE06", "net_spin_μB": 1, "structure": "One Ru lies 0.39 Å beyond the sheet's outer plane of atoms, in line with a site of Sn along the normal, with 3 S at 2.27 Å and 1 Sn at 2.49 Å. Of the host's atoms, these have drawn apart: S–Sn from 2.56 to 3.10 Å and S–Sn from 2.56 to 3.25 Å (×2).", "largest_moments_μB": ["Ru 0.70", "S 0.08", "S 0.08"], "Bader_charges_e": ["Ru +0.42"], "one_electron_levels_in_the_gap_eV": {"HSE06": ["0.21: up, filled, 54% on S, 41% on Ru, 5% on Sn", "0.26: up, filled, 58% on S, 37% on Ru, 5% on Sn", "0.74: up, filled, 59% on S, 31% on Ru, 10% on Sn", "2.21: up, empty, 53% on S, 27% on Ru, 20% on Sn", "0.41: down, filled, 49% on S, 46% on Ru, 6% on Sn", "0.55: down, filled, 53% on S, 39% on Ru, 8% on Sn", "2.18: down, empty, 54% on S, 23% on Ru, 23% on Sn", "2.32: down, empty, 57% on S, 26% on Sn, 17% on Ru"], "r²SCAN+rVV10 with spin–orbit coupling": ["0.41: filled", "0.49: filled", "0.59: filled", "0.69: filled", "0.84: filled", "1.48: empty", "1.58: empty", "1.67: empty"]}, "charge_correction_eV": 0.64, "nearest_atoms": ["Ru 0.00 0.00 1.77", "S -1.96 -1.13 1.57", "S 1.80 -1.36 1.55", "S -0.28 2.25 1.55", "Sn -0.13 -0.08 -0.71", "S 1.82 1.05 -1.60"], "next_states_found": [{"higher_by_eV": {"HSE06": 0.22}, "net_spin_μB": 3, "structure": "One Ru lies 0.43 Å beyond the sheet's outer plane of atoms, in line with a site of Sn along the normal, with 3 S at 2.29 and 2.33 (×2) Å and 1 Sn at 2.54 Å. Of the host's atoms, these have drawn apart: S–Sn from 2.56 to 3.17 Å, S–Sn from 2.56 to 3.26 Å and S–Sn from 2.56 to 3.27 Å."}]}, {"charge": 0, "method": "HSE06", "net_spin_μB": 2, "structure": "One Ru lies 0.43 Å beyond the sheet's outer plane of atoms, in line with a site of Sn along the normal, with 3 S at 2.32 Å and 1 Sn at 2.47 Å. Of the host's atoms, these have drawn apart: S–Sn from 2.56 to 3.18 Å (×3).", "largest_moments_μB": ["Ru 1.42", "S 0.10", "S 0.10", "S 0.10"], "Bader_charges_e": ["Ru +0.33"], "one_electron_levels_in_the_gap_eV": {"HSE06": ["0.45 (×2): up, filled, 49% on S, 46% on Ru, 5% on Sn", "1.19 (×2): up, filled, 51% on S, 38% on Ru, 10% on Sn", "0.92 (×2): down, filled, 54% on Ru, 38% on S, 8% on Sn"], "r²SCAN+rVV10 with spin–orbit coupling": ["0.76 (×2): filled", "0.88 (×2): filled", "1.21 (×2): filled", "1.86 (×2): empty"]}, "nearest_atoms": ["Ru 0.00 0.00 1.84", "S 2.00 -1.15 1.57", "S -2.00 -1.15 1.57", "S 0.00 2.31 1.57", "Sn 0.00 0.00 -0.62"], "next_states_found": [{"higher_by_eV": {"HSE06": 0.1}, "net_spin_μB": 0, "structure": "One Ru lies 0.24 Å beyond the sheet's outer plane of atoms, in line with a site of Sn along the normal, with 3 S at 2.23 and 2.26 (×2) Å and 1 Sn at 2.46 Å. Of the host's atoms, these have drawn apart: S–Sn from 2.56 to 3.14 Å and S–Sn from 2.56 to 3.36 Å (×2)."}]}, {"charge": -1, "method": "HSE06", "net_spin_μB": 1, "structure": "One Ru lies 0.31 Å beyond the sheet's outer plane of atoms, in line with a site of Sn along the normal, with 3 S at 2.25 and 2.28 (×2) Å and 1 Sn at 2.45 Å. Of the host's atoms, these have drawn apart: S–Sn from 2.56 to 3.19 Å and S–Sn from 2.56 to 3.28 Å (×2).", "largest_moments_μB": ["Ru 0.84", "S 0.07", "S 0.05", "S 0.05"], "Bader_charges_e": ["Ru +0.25"], "one_electron_levels_in_the_gap_eV": {"HSE06": ["0.78 (×2): up, filled, 50% on Ru, 42% on S, 6% on Sn", "1.56: up, filled, 51% on S, 34% on Ru, 15% on Sn", "1.67: up, filled, 50% on S, 35% on Ru, 14% on Sn", "1.07 (×2): down, filled, 55% on Ru, 38% on S, 8% on Sn", "2.05: down, filled, 55% on S, 24% on Sn, 21% on Ru"], "r²SCAN+rVV10 with spin–orbit coupling": ["0.86: filled", "0.94: filled", "0.99: filled", "1.06: filled", "1.44: filled", "1.51: filled", "1.62: filled"]}, "charge_correction_eV": 0.56, "nearest_atoms": ["Ru 0.00 0.00 1.69", "S -1.94 -1.13 1.56", "S 1.91 -1.24 1.58", "S -0.11 2.28 1.58", "Sn -0.04 -0.02 -0.76", "Sn 1.75 3.15 0.04", "Sn 3.60 -0.07 0.04"]}], "lowest_neutral_shapes_of_the_search": [{"method": "r²SCAN+rVV10, roughly, in the small cell", "above_the_lowest_eV": 0.0, "net_spin_μB": 0, "structure": "One Ru lies 0.24 Å beyond the sheet's outer plane of atoms, in line with a site of Sn along the normal, with 3 S at 2.22 and 2.24 (×2) Å and 1 Sn at 2.47 Å. Of the host's atoms, these have drawn apart: S–Sn from 2.57 to 3.20 Å, S–Sn from 2.57 to 3.37 Å and S–Sn from 2.57 to 3.38 Å."}, {"method": "r²SCAN+rVV10, roughly, in the small cell", "above_the_lowest_eV": 0.1, "net_spin_μB": 2, "structure": "One Ru lies 0.41 Å beyond the sheet's outer plane of atoms, in line with a site of Sn along the normal, with 3 S at 2.29 Å and 1 Sn at 2.48 Å. Of the host's atoms, these have drawn apart: S–Sn from 2.57 to 3.20 Å (×2) and S–Sn from 2.57 to 3.21 Å."}, {"method": "r²SCAN+rVV10, roughly, in the small cell", "above_the_lowest_eV": 0.77, "net_spin_μB": 0, "structure": "One Ru lies 0.06 Å beyond the sheet's outer plane of atoms, with 3 S at 2.11 and 2.46 (×2) Å and 3 Sn at 2.56 (×2) and 3.26 Å. Of the host's atoms, these have drawn apart: S–Sn from 2.57 to 3.35 Å and S–Sn from 2.57 to 3.36 Å."}, {"method": "r²SCAN+rVV10, roughly, in the small cell", "above_the_lowest_eV": 1.59, "net_spin_μB": 2, "structure": "One Ru lies 1.33 Å beyond the sheet's outer plane of atoms, in line with a site of S on the sheet's far side along the normal, with 3 S at 2.25 Å."}], "run_times": ["r²SCAN+rVV10 single point in our DFT code (36 atoms): 12 s on 4 vCPUs (AMD EPYC).", "r²SCAN+rVV10 rough relaxations of the search, up to eight in turn, in our DFT code, 16 runs (37 atoms): 41 to 2,045 s each on 4 vCPUs (AMD EPYC 9755).", "relaxations with a learned potential, and not DFT (37 atoms): 3 s on one shared H100.", "r²SCAN+rVV10 single point in our DFT code, 7 runs (108 to 109 atoms): 27 to 156 s each on 16 vCPUs (AMD EPYC, AMD EPYC 9755, Intel Xeon 6975P-C).", "r²SCAN+rVV10 relaxation in our DFT code, 11 runs (109 atoms): 150 to 490 s each on 16 vCPUs (AMD EPYC 9755, Intel Xeon 6975P-C).", "HSE06 single point in our DFT code (108 atoms): 14 s on one H100.", "HSE06 relaxation in our DFT code, 11 runs (109 atoms): 13 to 25 s each on one H100.", "HSE06 search for a lower electronic state in our DFT code, 6 runs (109 atoms): 29 to 60 s each on one H100.", "r²SCAN+rVV10 search for a lower electronic state in our DFT code, 6 runs (109 atoms): 252 to 468 s each on 16 vCPUs (AMD EPYC 9755).", "screened hybrid single point in our DFT code (108 atoms): 26 s on one H200.", "screened hybrid single point with a search for a lower electronic state in our DFT code, 5 runs (109 atoms): 39 to 110 s each on one H100.", "rev-vdW-DF2 single point in our DFT code (108 atoms): 23 s on 16 vCPUs (AMD EPYC).", "rev-vdW-DF2 relaxation with a search for a lower electronic state in our DFT code, 5 runs (109 atoms): 109 to 329 s each on 16 vCPUs (AMD EPYC 9755, Intel Xeon 6975P-C).", "r²SCAN+rVV10 spin–orbit single point in our DFT code (108 atoms): 13 s on one H200.", "r²SCAN+rVV10 spin–orbit single point with a search for a lower electronic state in our DFT code, 5 runs (109 atoms): 16 to 27 s each on one H100."]}